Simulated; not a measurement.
{"film": "amorphous In–Zn oxide (In:Zn = 1:3)", "defect": "an oxygen vacancy", "method": "Plane-wave PAW DFT in VASP 6.6.1, with the potentials In_d, Ga_d_GW, Zn, O and H, at 450 eV, in a periodic amorphous cell of about 72 metal atoms, made self-consistent at the one k-point (¼, ¼, ¼). Each run begins with a rough one in PBEsol, which in a charged cell gives a BRMIX warning, as it starts from neutral atoms. Every run is a single point at a structure that r²SCAN relaxed in our DFT code, in a cell that a learned potential had quenched. A defect's structure is a minimum from a search about one site. It needn't be the lowest there, nor its charge the stable one. The cell has one defect for about 100 O, and a uniform background cancels any charge. Its O are matched to the perfect film's by the least movement, which also names any vacant site, and a distance from the defect is from the nearest of that site and its H. The O K edge is the absorption of X-rays by one O's 1s electron, in the dipole approximation, as the mean of three polarisations. The cell is made self-consistent, without spin, with a whole 1s electron or half of one taken from that O and from the cell, in the meta-GGA r²SCAN or LAK. With that density held, the empty levels are found at four special k-points. A line's energy is its level, plus the cost in total energy of the whole hole in the same functional, plus one constant for each method, which puts crystalline ZnO's highest peak at 537.6 eV, the median of seven published spectra, which span 1.1 eV. Lines are Gaussians, 1 eV wide at half height, and there are no vibrations or excitations of a second electron. Everything is for 528 to 548 eV. The edge is where the cross-section first reaches 0.25 Mb, the mean energy is weighted by it, and a peak is a maximum that stands out by 3% of the highest. An initial-state shift is the depth of r²SCAN's 1s level with no hole, less the mean in the perfect cell. For that, the levels of the half of the atoms that lie furthest from the defect are aligned with the perfect cell's. The O is the hydroxyl's, or at a vacancy the one within 4 Å whose level the vacancy changes most, up or down. It's compared with the O at the same site of the perfect film. A film's spectrum would be the mean over all its O. The initial-state shifts aren't corrected for the charged defect's periodic images or background. In, Ga and Zn count as bonded to O within 2.65, 2.35 and 2.5 Å, and to H within 2.45, 2.2 and 2.25, and H to O within 1.3.", "film's_making": "The film is modelled by 7 cubic, periodic and stoichiometric cells of 153 atoms, with no surface and no hydrogen of their own. A learned potential cooled each from a melt, at 30 K/ps from 1,900 to 700 K, at no pressure. Most compositions were cooled more slowly, but those like this one then tend to crystallise. 3 more of this film's cells were dropped for beginning to crystallise. r²SCAN relaxed the cells to zero pressure, though a cube keeps a shear stress of about 1 GPa, and aged them: it put a vacancy (neutral, and +2) or a proton at each O, or a hydride beside each metal atom, relaxed, undid that and relaxed again, and kept any form that was over 0.04 eV lower with no O–O or metal–metal bond. A wider search can still find lower ones. A sputtered or ALD film isn't made so, and its structure may differ.", "known_errors": "At three sites in r²SCAN with a whole hole, a 3×3×3 mesh in place of the four k-points changed the cross-section by 1% on average, and moved the edge and peaks by at most 0.1 eV, though a faint peak can come or go. No larger cell was tried, and no second code has repeated a spectrum.", "lab_check": "Six measured peaks of crystalline β-Ga₂O₃, In₂O₃ and Mg(OH)₂ were compared with our nearest ones. On the scale that we had fixed beforehand, from the highest peaks of ZnO and MgO, r²SCAN's with a whole hole were 1.0 eV off on average, or 30% of the peaks' spacing, which misses our bar of 15%. That matched different peaks of MgO, so after seeing the spectra we set the scale here on ZnO alone. On it the miss is 0.5 eV (15%) with a whole hole in either functional, which is no fresh test. Half a hole does as well on the oxides, but gives no separate first peak in the hydroxide. The heights weren't checked, and we found no measured spectrum of a film like these or of a defect.", "series": "O K edges: oxygen vacancies in amorphous In–Zn oxide (In:Zn = 1:3)", "cell": {"name": "cell 6, site 133", "atoms_with_no_defect": "In18 Zn54 O81", "side_Å": 12.46, "film's_density_g/cm³": 6.03}, "charge": "+2", "metals_about_the_vacant_site_in_the_perfect_film": "In2Zn", "atoms_within_4_Å_of_the_defect_or_described_below,_by_their_numbers_in_this_cell,_xyz_in_Å": "the vacant site: 0.00 0.00 0.00; O 89: -1.64 1.17 1.23; O 103: 0.21 1.90 -1.50; In 16: 0.13 2.31 0.74; In 3: -2.43 -0.30 0.08; Zn 57: -0.25 0.36 -2.62; O 148: -2.11 -0.10 -2.06; Zn 29: 2.87 0.21 0.72; O 143: 2.20 1.96 0.51; O 125: -1.71 -2.13 1.24; O 130: 0.42 -0.96 2.93; O 87: 2.87 -1.69 0.56; Zn 40: 2.15 2.12 -1.55; O 88: 0.90 -1.14 -3.09; Zn 35: 1.66 -2.15 2.19; O 105: 3.12 0.45 -1.57; O 121: 0.35 -3.41 -1.07; Zn 58: -0.57 -3.58 0.64; O 139: 0.09 2.34 2.92; Zn 38: 1.09 0.64 3.61; Zn 22: -1.70 1.45 3.19; Zn 61: -1.23 -1.83 3.29; Zn 31: 0.00 -2.81 -2.84", "O": "atom 105", "is": "the most changed O within 4 Å", "neighbours_(and_how_many_O_each_metal_has)": "Zn at 1.92 Å (4 O), Zn at 1.93 Å (4 O), In at 2.06 Å (5 O), Zn at 2.32 Å (4 O)", "from_the_defect_Å": 3.52, "in_the_perfect_film": "Zn at 1.94 Å (4 O), Zn at 1.96 Å (4 O), In at 2.10 Å (5 O), Zn at 2.15 Å (4 O)", "moved_from_there_Å": 0.11, "initial-state_shift_in_r²SCAN_eV": -0.06, "of_which_the_change_from_the_perfect_film_eV": -0.33, "absorption_in_the_perfect_film": {"cross-section_in_Mb_at_every_0.5_eV_from_528_eV": {"r²SCAN, whole hole": "0.00 0.00 0.00 0.00 0.00 0.02 0.07 0.15 0.30 0.48 0.64 0.80 0.92 1.04 1.10 0.93 0.76 0.80 0.92 0.85 0.65 0.53 0.45 0.42 0.43 0.48 0.50 0.49 0.47 0.46 0.45 0.42 0.40 0.36 0.35 0.36 0.36 0.37 0.37 0.35 0.33", "r²SCAN, half a hole": "0.00 0.00 0.00 0.00 0.01 0.04 0.10 0.21 0.35 0.47 0.59 0.73 0.89 1.11 1.16 0.97 0.89 1.01 1.13 1.00 0.85 0.75 0.63 0.56 0.57 0.59 0.59 0.58 0.61 0.60 0.55 0.52 0.48 0.44 0.44 0.42 0.42 0.42 0.39 0.37 0.38", "LAK, whole hole": "0.00 0.00 0.00 0.00 0.00 0.03 0.09 0.17 0.33 0.52 0.69 0.84 0.94 1.03 1.01 0.82 0.71 0.78 0.88 0.78 0.60 0.50 0.44 0.42 0.42 0.46 0.48 0.48 0.46 0.45 0.44 0.41 0.39 0.35 0.34 0.35 0.35 0.37 0.37 0.34 0.33"}, "peaks_in_eV_(and_Mb)": {"r²SCAN, whole hole": "534.9 (1.11), 537.1 (0.93), 541.0 (0.50)", "r²SCAN, half a hole": "534.8 (1.18), 537.0 (1.13), 542.2 (0.61)", "LAK, whole hole": "534.7 (1.04), 537.0 (0.89), 541.1 (0.48), 546.8 (0.37)"}, "edge_eV": {"r²SCAN, whole hole": 531.87, "r²SCAN, half a hole": 531.65, "LAK, whole hole": 531.77}, "mean_energy_eV": {"r²SCAN, whole hole": 538.52, "r²SCAN, half a hole": 538.71, "LAK, whole hole": 538.45}}, "absorption_with_the_defect": {"cross-section_in_Mb_at_every_0.5_eV_from_528_eV": {"r²SCAN, whole hole": "0.00 0.00 0.00 0.00 0.01 0.03 0.09 0.19 0.35 0.53 0.70 0.86 0.94 0.92 0.80 0.70 0.76 0.84 0.86 0.79 0.62 0.50 0.50 0.54 0.56 0.58 0.57 0.49 0.45 0.43 0.40 0.41 0.42 0.41 0.39 0.36 0.34 0.34 0.35 0.35 0.34", "r²SCAN, half a hole": "0.00 0.00 0.00 0.01 0.03 0.06 0.13 0.24 0.38 0.51 0.67 0.83 0.93 0.98 0.85 0.79 0.89 0.98 1.05 0.94 0.74 0.65 0.65 0.68 0.72 0.74 0.67 0.63 0.59 0.52 0.50 0.51 0.51 0.50 0.46 0.41 0.40 0.39 0.38 0.38 0.37", "LAK, whole hole": "0.00 0.00 0.00 0.00 0.01 0.05 0.11 0.22 0.40 0.59 0.75 0.87 0.91 0.84 0.72 0.67 0.76 0.81 0.81 0.72 0.56 0.47 0.50 0.53 0.55 0.56 0.54 0.47 0.44 0.41 0.39 0.40 0.40 0.39 0.38 0.36 0.33 0.34 0.35 0.34 0.33"}, "peaks_in_eV_(and_Mb)": {"r²SCAN, whole hole": "534.2 (0.95), 536.9 (0.86), 540.7 (0.58)", "r²SCAN, half a hole": "534.4 (0.98), 537.0 (1.05), 540.3 (0.74)", "LAK, whole hole": "533.9 (0.91), 536.7 (0.82), 540.6 (0.56)"}, "edge_eV": {"r²SCAN, whole hole": 531.72, "r²SCAN, half a hole": 531.52, "LAK, whole hole": 531.59}, "mean_energy_eV": {"r²SCAN, whole hole": 538.55, "r²SCAN, half a hole": 538.74, "LAK, whole hole": 538.48}}, "change_from_the_perfect_film_eV": {"edge": {"r²SCAN, whole hole": -0.15, "r²SCAN, half a hole": -0.13, "LAK, whole hole": -0.18}, "mean energy": {"r²SCAN, whole hole": 0.03, "r²SCAN, half a hole": 0.04, "LAK, whole hole": 0.03}}, "run_times": ["r²SCAN ground state, with core levels and field gradients, in VASP, 2 runs (152 to 153 atoms): 536 to 590 s each on 16 vCPUs (Intel Xeon).", "r²SCAN single point with a core hole, and its absorption at that density, in VASP, 2 runs (152 to 153 atoms): 1,444 to 1,976 s each on 16 vCPUs (AMD EPYC).", "r²SCAN single point with half a core hole, and its absorption at that density, in VASP, 2 runs (152 to 153 atoms): 1,982 to 2,083 s each on 16 vCPUs (AMD EPYC).", "LAK single point with a core hole, and its absorption at that density, in VASP, 2 runs (152 to 153 atoms): 1,495 to 3,364 s each on 16 vCPUs (AMD EPYC).", "LAK ground state, with core levels and field gradients, in VASP, 2 runs (152 to 153 atoms): 684 to 790 s each on 16 vCPUs (AMD EPYC)."]}